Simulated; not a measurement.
{"property": "core-level binding energies and their shifts (XPS)", "surface": "α-cristobalite SiO₂(101) with 4.9 single silanols per nm²", "species": "What this step leaves on the surface.", "step": "Inhibitor's displacement, on α-cristobalite SiO₂(101) with 4.9 single silanols per nm²: first SiMe₃(NMe₂) binds at O–H and loses NMe₂ as HNMe₂; and in this step [AlMe₂(OiPr)]₂ displaces the grafted silyl group, which leaves with Me", "equation": "O–SiMe₃* + [AlMe₂(OiPr)]₂ → O–Al₂Me₃(OiPr)₂* + SiMe₄", "notation": "A star marks what is bound to the surface. The atoms before a grafted atom count the surface's hydrogens that its ligands have taken, and it may be bonded to more. Me is methyl, NMe₂ is dimethylamido and OiPr is isopropoxo.", "molecules": ["SiMe₃(NMe₂), (dimethylamino)trimethylsilane (DMATMS)", "[AlMe₂(OiPr)]₂, isopropoxodimethylaluminium dimer"], "structure_from": "r²SCAN+rVV10 in our DFT code relaxed it, after a search with a learned potential. In that functional the step's energy is -1.07 eV, where a negative one is downhill. That doesn't show that the step occurs, and the product may have lower forms.", "series": ["Core levels after a step on several surfaces: first SiMe₃(NMe₂) binds at X–H and loses NMe₂ as HNMe₂; and in this step [AlMe₂(OiPr)]₂ displaces the grafted silyl group, which leaves with Me, changing the surface", "Core levels after a step on α-cristobalite SiO₂(101) with 4.9 single silanols per nm²: first SiMe₃(NMe₂) binds at O–H and loses NMe₂ as HNMe₂; and in this step a precursor of Al displaces the grafted silyl group, which leaves with Me, changing the rest of the precursor"], "slab": "The slab was cut from the bulk crystal, with two sheets of tetrahedra. Its lowest layers are held at the bulk's places, and their cut bonds are capped with H. Its top was annealed with the learned potential PET-MAD-S 1.6, and r²SCAN+rVV10 then chose among several forms. Here its cell has 66 O, 32 Si, 38 H, 2 Al and 9 C in all, on 1.63 nm², which makes 0.61 of the added species per nm².", "definition": "A binding energy is the energy that takes one electron out of that atom's core shell, with the other electrons relaxed and the nuclei held, as in the main line of an X-ray photoelectron spectrum (XPS). It counts from the clean face's vacuum level, with the substrate's own lines held where they are on the clean face, as spectra are aligned in practice. A measured spectrum counts from the sample's Fermi level, and so lies several eV lower, so it's the distances between the lines here, the substrate's included, that compare with one. A shift is this line less the other, so that a positive one is a higher binding energy. Its initial-state part is the change in the depth of the shell's Kohn–Sham level without a hole, and its final-state part is the rest, which is negative where the hole is better screened. Satellites, multiplets and vibrations are left out.", "method": "Plane-wave PAW DFT in VASP 6.6.1, in r²SCAN, HSE06 and PBEsol, all on that one structure, with a cutoff of 450 eV, real-space projectors, Gaussian smearing of 0.05 eV, the Γ point, and the Coulomb kernel cut off across the vacuum. The PAW files are O, Si_GW, H, Al_GW and C. Each energy is the difference of two self-consistent total energies, with and without the hole (ΔSCF). The hole is spherical and has no spin, and the rest of the core is frozen. The runs have no spin. The electron leaves the slab. Our own classical correction turns the thin slab, with a hole in every cell, into a thick solid with one hole. It treats the hole as a charge in a layered dielectric (after Komsa and Pasquarello, Phys. Rev. Lett. 110, 095505, 2013), whose permittivity is the slab's own answer to a field in r²SCAN. With a hole the bands' fillings are held, with few or no empty bands, so VASP's warnings of too few bands and of their order are expected. The energy is minimised until a step gains under 3 meV, or for at most 16 steps (twice, if those still gain over 30), in PBEsol from the ground state's orbitals, and then in each other functional from the last one's. That aims at the state which grows out of the ground state, though where the hole pulls an empty level down, electrons can drift into it. Charges are Bader's, from critic2, and count the hole's own. They're only a rough guide to a shift, since a hole makes its atom's basin swell, and the border between two atoms of one element moves easily. So a species' gain of Bader electrons overstates what the hole draws from the slab, most of all where its atom is bonded to the surface. A bond here is a distance within about 0.4 Å of the sum of two covalent radii. For H that is 0.3 Å, so a line's fragment may be named without an H that bridges to the surface.", "scale": "The calculation gives only differences, so each functional is made to match one measured line of each element, which no shift depends on: Al 2p3/2 at 72.7 eV from the Fermi level in aluminium (as given by Preobrajenski et al., 2021), with HSE06 made to match r²SCAN on AlCl3 gas instead; O 1s at 539.9 eV in H2O gas (as given by Ozaki et al., 2016); C 1s at 290.84 eV in CH4 gas (as given by Wang and Chong, 2025); Si 2p3/2 at 107.1 eV in SiH4 gas (our estimate from the 107.3 eV that Ozaki et al., 2016 give for Si 2p, which we take for the doublet's centre). ", "known_errors": "Our lab check was on OH, water and small molecules on oxides, half of them on TiO₂. r²SCAN missed 14 measured shifts between two lines of one element in one sample by 0.30 eV on average, or 11% of their mean size (HSE06 by 0.31 eV and PBEsol by 0.29 eV), and by 1.1 at most, and had the right sign in 14 of the 14 of 0.2 eV or more. It missed 4 distances between lines of unlike elements by 0.34 eV on average, or 0.16% (HSE06 by 0.26 eV and PBEsol by 0.53 eV), and by 0.5 at most. That met our own marks. It had no case like this one, with such a species on this sort of substrate, so these values' errors may be larger. The scale of Al is set in a metallic crystal, and carries over to other materials less well. On such scales r²SCAN's binding energies of gases were off from measurements by -0.1 to +0.1 eV for Sn, -1.2 to -0.3 eV for Ti, -1.1 to -0.3 eV for Cr, +0.3 to +0.4 eV for Fe and +0.2 to +0.9 eV for Co (at most 0.3%), and no other element was tested. A distance between such a line and another element's has that error too, and shifts between like compounds should be surer. On the molecules by which we chose the PAW files, r²SCAN's shifts differed on average from those of all-electron PySCF, whose whole core relaxes, by 0.15 eV for Al (6%; 6 molecules; 0.09 eV in the final-state part alone), 0.03 eV for O (2%; 8 molecules; 0.05 eV in the final-state part alone), 0.05 eV for C (1%; 10 molecules; 0.03 eV in the final-state part alone) and 0.18 eV for Si (7%; 6 molecules; 0.11 eV in the final-state part alone). In tests on a few insulators and semiconductors, a line moved by 0.03 eV on average and 0.16 at most with the holes twice as far apart, at the same coverage (21 holes, in PBEsol); by 0.03 eV on average and 0.10 at most with a thicker slab (9 holes, in PBEsol); by 0.01 eV on average and 0.08 at most with a finer k-mesh (15 holes, in PBEsol); by 0.03 eV on average and 0.13 at most with a cutoff of 600 eV and exact projectors (9 holes, in r²SCAN). Between our thin slabs of one compound, the distance of the substrate's own lines from each other varies by up to about 0.4 eV (0.7 in SrTiO₃). No shift of a surface species from a free molecule was checked against measurements, and such a one also has the error of the face's vacuum level. The lines are for this coverage, and include the field of the species in the other cells. In three PBEsol tests outside metals, a quarter of the coverage moved a line by 0.14 to 0.37 eV, or 14 to 27% of the species' change to the vacuum level. A line also depends on its structure: bonds 0.02 Å shorter moved one molecule's Hf 4f by 0.22 eV.", "substrate": {"about": "Its own lines are of a hole on one atom near the clean slab's middle, which is only 4 Å under its outermost atoms, moved by their initial-state shifts to the mean of that element's atoms there.", "binding_energy_eV": {"Si 2p3/2": {"r²SCAN": 108.64, "HSE06": 108.69, "PBEsol": 108.4}, "O 1s": {"r²SCAN": 537.97, "HSE06": 537.95, "PBEsol": 537.94}}, "electronic_permittivity_in_the_slab's_middle_in_r²SCAN": 2.2, "change_of_the_vacuum_level_from_the_clean_face's_in_r²SCAN_eV": -0.39}, "lines": [{"line": "Al 2p3/2", "atom": "Al1", "which_is": "Al in C9H23Al2O2, bonded to 2 O and C, and to O of the surface", "atoms_like_it_with_itself": 1, "bond_lengths_ang": {"O": [1.82, 1.82], "C": [1.95], "surface O": [1.72]}, "height_over_the_clean_face's_outermost_heavy_atom_ang": 1.4, "binding_energy_eV": {"r²SCAN": 79.5, "HSE06": 79.47, "PBEsol": 79.34}, "shifts": [{"from": "free [AlMe2(OiPr)]2's Al bonded to 2 O and 2 C", "eV": {"r²SCAN": 0.67, "HSE06": 0.69, "PBEsol": 0.61}, "initial-state_part_in_r²SCAN_eV": 1.11, "final-state_part_in_r²SCAN_eV": -0.44}], "in_r²SCAN": {"bader_charge_without_and_with_the_hole_e": [2.42, 2.77], "species'_gain_of_bader_electrons_with_the_hole": 0.15, "correction_for_the_hole's_images_already_included_eV": 2.23}}, {"line": "O 1s", "atom": "O2", "which_is": "O in C9H23Al2O2, bonded to C and 2 Al", "atoms_like_it_with_itself": 2, "bond_lengths_ang": {"C": [1.45], "Al": [1.82, 1.86]}, "height_over_the_clean_face's_outermost_heavy_atom_ang": 2.1, "binding_energy_eV": {"r²SCAN": 537.91, "HSE06": 537.89, "PBEsol": 537.96}, "shifts": [{"from": "the substrate's own line", "eV": {"r²SCAN": -0.06, "HSE06": -0.07, "PBEsol": 0.02}, "initial-state_part_in_r²SCAN_eV": 0.14, "final-state_part_in_r²SCAN_eV": -0.2}, {"from": "free [AlMe2(OiPr)]2's O bonded to C and 2 Al", "eV": {"r²SCAN": 0.15, "HSE06": 0.16, "PBEsol": 0.12}, "initial-state_part_in_r²SCAN_eV": 0.65, "final-state_part_in_r²SCAN_eV": -0.5}], "in_r²SCAN": {"bader_charge_without_and_with_the_hole_e": [-1.46, -0.84], "species'_gain_of_bader_electrons_with_the_hole": 0.07, "correction_for_the_hole's_images_already_included_eV": 2.29}}, {"line": "C 1s", "atom": "C3", "which_is": "C in C9H23Al2O2, bonded to 3 H and Al", "atoms_like_it_with_itself": 3, "bond_lengths_ang": {"H": [1.09, 1.1, 1.1], "Al": [1.96]}, "height_over_the_clean_face's_outermost_heavy_atom_ang": 1.6, "binding_energy_eV": {"r²SCAN": 288.94, "HSE06": 288.98, "PBEsol": 289.0}, "shifts": [{"from": "free [AlMe2(OiPr)]2's C bonded to 3 H and Al", "eV": {"r²SCAN": 0.02, "HSE06": 0.03, "PBEsol": -0.01}, "initial-state_part_in_r²SCAN_eV": 0.74, "final-state_part_in_r²SCAN_eV": -0.72}], "in_r²SCAN": {"bader_charge_without_and_with_the_hole_e": [-0.72, -1.38], "species'_gain_of_bader_electrons_with_the_hole": 0.06, "range_of_the_like_atoms'_initial-state_shifts_from_this_one_eV": [-0.16, 0.19], "correction_for_the_hole's_images_already_included_eV": 2.25}}, {"line": "Al 2p3/2", "atom": "Al4", "which_is": "Al in C9H23Al2O2, bonded to 2 O and 2 C", "atoms_like_it_with_itself": 1, "bond_lengths_ang": {"O": [1.85, 1.86], "C": [1.95, 1.96]}, "height_over_the_clean_face's_outermost_heavy_atom_ang": 2.7, "binding_energy_eV": {"r²SCAN": 79.05, "HSE06": 79.0, "PBEsol": 78.92}, "shifts": [{"from": "free [AlMe2(OiPr)]2's Al bonded to 2 O and 2 C", "eV": {"r²SCAN": 0.22, "HSE06": 0.22, "PBEsol": 0.19}, "initial-state_part_in_r²SCAN_eV": 0.74, "final-state_part_in_r²SCAN_eV": -0.52}], "in_r²SCAN": {"bader_charge_without_and_with_the_hole_e": [2.36, 2.56], "species'_gain_of_bader_electrons_with_the_hole": 0.06, "correction_for_the_hole's_images_already_included_eV": 2.33}}, {"line": "C 1s", "atom": "C5", "which_is": "C in C9H23Al2O2, bonded to H, O and 2 C", "atoms_like_it_with_itself": 2, "bond_lengths_ang": {"H": [1.09], "O": [1.45], "C": [1.51, 1.51]}, "height_over_the_clean_face's_outermost_heavy_atom_ang": 1.7, "binding_energy_eV": {"r²SCAN": 292.2, "HSE06": 292.26, "PBEsol": 292.17}, "shifts": [{"from": "free [AlMe2(OiPr)]2's C bonded to H, O and 2 C", "eV": {"r²SCAN": -0.22, "HSE06": -0.21, "PBEsol": -0.25}, "initial-state_part_in_r²SCAN_eV": 0.35, "final-state_part_in_r²SCAN_eV": -0.57}], "in_r²SCAN": {"bader_charge_without_and_with_the_hole_e": [0.49, -0.59], "species'_gain_of_bader_electrons_with_the_hole": 0.06, "range_of_the_like_atoms'_initial-state_shifts_from_this_one_eV": [0.0, 0.15], "correction_for_the_hole's_images_already_included_eV": 2.26}}, {"line": "C 1s", "atom": "C6", "which_is": "C in C9H23Al2O2, bonded to 3 H and C", "atoms_like_it_with_itself": 4, "bond_lengths_ang": {"H": [1.09, 1.09, 1.09], "C": [1.51]}, "height_over_the_clean_face's_outermost_heavy_atom_ang": 1.9, "binding_energy_eV": {"r²SCAN": 290.37, "HSE06": 290.39, "PBEsol": 290.33}, "shifts": [{"from": "free [AlMe2(OiPr)]2's C bonded to 3 H and C", "eV": {"r²SCAN": -0.31, "HSE06": -0.3, "PBEsol": -0.34}, "initial-state_part_in_r²SCAN_eV": 0.27, "final-state_part_in_r²SCAN_eV": -0.58}], "in_r²SCAN": {"bader_charge_without_and_with_the_hole_e": [0.01, -1.11], "species'_gain_of_bader_electrons_with_the_hole": 0.05, "range_of_the_like_atoms'_initial-state_shifts_from_this_one_eV": [-0.02, 0.1], "correction_for_the_hole's_images_already_included_eV": 2.27}}, {"line": "O 1s", "atom": "O7", "which_is": "surface O bonded to Si, and to Al of the species", "atoms_like_it_with_itself": 1, "bond_lengths_ang": {"Si": [1.59], "species Al": [1.72]}, "height_over_the_clean_face's_outermost_heavy_atom_ang": -0.3, "binding_energy_eV": {"r²SCAN": 536.79, "HSE06": 536.74, "PBEsol": 536.79}, "shifts": [{"from": "the substrate's own line", "eV": {"r²SCAN": -1.18, "HSE06": -1.21, "PBEsol": -1.15}, "initial-state_part_in_r²SCAN_eV": -0.97, "final-state_part_in_r²SCAN_eV": -0.21}], "in_r²SCAN": {"bader_charge_without_and_with_the_hole_e": [-1.63, -0.9], "correction_for_the_hole's_images_already_included_eV": 2.11}}], "agreement_of_the_functionals": {"shifts_whose_sign_they_agree_on": 6, "shifts_whose_sign_they_disagree_on": 0, "other_shifts_within_0.1_eV_of_zero_in_one_or_more": 2, "their_mean_span": "0.05 eV, or 14% of the shifts' mean size"}, "clean_face's_top_atoms'_binding_energies_in_r²SCAN_eV": ["O bonded to H and Si, 0.3 Å deep: 538.52", "O bonded to 2 Si, 1.3 Å deep: 538.13", "O bonded to 2 Si, 1.9 Å deep: 538.04", "O bonded to 2 Si, 2.9 Å deep: 537.98"], "structure": {"about": "In Å, with z along the outward normal. The atoms with lines are numbered, and the rest of the species and the slab's nearest atoms follow.", "cell_ang": [[12.857, 0.0, 0.0], [-2.052, 12.692, 0.0], [0.0, 0.0, 24.0]], "atoms": ["Al1 0.00 0.00 0.00", "O2 -1.65 -0.20 0.73", "C3 -2.72 -3.10 0.26", "Al4 -1.50 -1.96 1.30", "C5 1.32 -2.60 0.33", "C6 0.90 -4.03 0.56", "O7 -0.04 0.02 -1.72", "C 1.02 1.43 0.84", "H 1.87 1.76 0.23", "H 0.42 2.31 1.09", "H 1.45 1.09 1.79", "C -2.58 1.29 2.40", "C -2.63 0.84 0.95", "C -4.00 0.34 0.53", "H -2.86 0.47 3.06", "H -1.58 1.62 2.67", "H -3.27 2.12 2.56", "H -2.34 1.67 0.30", "H -4.33 -0.47 1.19", "H -3.98 -0.03 -0.49", "H -4.73 1.15 0.59", "H -3.72 -2.98 0.70", "H -2.48 -4.16 0.30", "H -2.76 -2.79 -0.79", "C -1.42 -2.15 3.24", "H -2.41 -2.06 3.71", "H -1.04 -3.13 3.54", "H -0.78 -1.40 3.71", "C 2.45 -2.17 1.24", "O 0.18 -1.72 0.56", "H 2.15 -2.26 2.29", "H 2.74 -1.13 1.05", "H 3.33 -2.80 1.07", "H 1.61 -2.46 -0.71", "H 0.61 -4.19 1.60", "H 0.07 -4.31 -0.09", "H 1.73 -4.70 0.33", "Si -0.10 -0.67 -3.14", "H -4.97 -3.25 -0.82", "H 0.29 2.90 -0.88", "H -2.56 3.20 -1.43", "O -4.10 -1.21 -2.69", "H 3.79 -0.74 -1.28", "O 0.49 0.36 -4.26", "O -0.39 -4.42 -2.68", "O 3.95 -3.18 -1.68", "O -1.95 -6.17 -1.36", "O 0.75 -2.05 -3.20", "O -1.61 -1.13 -3.55", "O -3.49 3.17 -1.70", "O -0.34 3.50 -1.31", "O 3.58 0.20 -1.32", "O -5.70 -2.84 -1.30", "H 4.86 -3.24 -1.35", "O -2.98 -4.56 -3.12", "O -2.91 1.10 -3.28", "O 2.13 -4.21 -3.35", "Si 0.66 -3.60 -3.62", "H -4.37 -6.32 -1.32", "Si -5.38 -2.20 -2.75", "Si 1.28 1.77 -4.22"]}, "run_times": ["the ground state of a slab in VASP, in PBEsol and then r²SCAN and then HSE06, with its answer to a field (147 atoms): 2,361 s on 16 vCPUs (AMD EPYC).", "a core hole of a slab in VASP, in PBEsol and then r²SCAN and then HSE06, 7 runs (147 atoms): 697 to 1,574 s each on 16 vCPUs (AMD EPYC, Intel Xeon)."]}